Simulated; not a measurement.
{"formula": "Pd2Cu", "space_group": "P6_3/mmc", "property": "relaxed structure and formation energy", "method": {"name": "r²SCAN", "program": "dft", "known_error": "On alloys and other crystals with few anions or none in our tests, it missed measured formation enthalpies by 0.05 eV per atom and volumes by 1.5% on average. Its competing phases and elements may have used any of our builds. Put on one zero, their energies agreed within 0.13 meV per atom in nine of ten, but about one magnetic run in fifty ended in another state."}, "notes": ["A learned potential took the relaxation's first steps, and DFT finished it. No distortion of lower symmetry was looked for, except any that an order of spins or orbitals brings, so the crystal may be unstable against one.", "The hull is built from a list of measured and predicted phases of these elements, in the same method. Most of those were relaxed by a learned potential and then loosely by DFT, which in a few left the potential's cell as it was.", "In our tests the cohesive energies of 22 transition metals missed by 0.4 eV per atom on average, and a compound carries its elements' errors in proportion.", "The states at the Fermi level are averaged over about 0.1 eV.", "A label such as Pd1 counts that element's sites, in the structure's order.", "The formation energy is relative to fcc Pd (ferromagnetic in r²SCAN, unlike the real metal; the moments lower that metal by about 10 meV per Pd atom) and fcc Cu.", "This is the lowest state found from seven collinear starts."], "structure": {"cell": {"a": 4.317, "c": 5.203}, "sites": [["Pd", "2a", 0, 0, 0], ["Pd", "2c", "1/3", "2/3", 0.25], ["Cu", "2d", "1/3", "2/3", 0.75]], "relaxed_in": "r²SCAN", "before_relaxation": {"source": "a calculated one from the Open Quantum Materials Database", "space_group": "P6_3/mmc", "cell": {"a": 4.357, "c": 5.256}, "sites": [["Pd", "2a", 0, 0, 0], ["Pd", "2c", "1/3", "2/3", 0.25], ["Cu", "2d", "1/3", "2/3", 0.75]]}}, "values": {"formation_energy_eV_per_atom": -0.015, "energy_above_hull_meV_per_atom": 67, "cohesive_energy_eV_per_atom": 4.05, "band_gap_eV": 0.0, "states_at_fermi_level_per_eV_per_atom": 1.15, "unenhanced_sommerfeld_coefficient_mJ_per_K2_per_mol_of_atoms": 2.7, "density_g_per_cm3": 10.93, "volume_Å3_per_atom": 13.99, "magnetic_order": "none", "dimensions_of_bonding": 3, "is_polar": false, "nearest_neighbours_Å": {"Pd–Cu": 2.49, "Pd–Pd": 2.6}, "neighbours": {"Pd1": "8 Pd (2 at 2.60 and 6 at 2.81 Å) and 6 Cu at 2.81 Å", "Pd2": "5 Cu (3 at 2.49 and 2 at 2.60 Å) and 6 Pd at 2.81 Å", "Cu": "11 Pd (3 at 2.49, 2 at 2.60 and 6 at 2.81 Å)"}, "shortest_distances_of_other_pairs_Å": {"Cu–Cu": 3.6}, "lowest_mixture_of_other_formulas": [{"formula": "PdCu", "space_group": "Pm-3m", "share_of_atoms": 0.667, "formation_energy_eV_per_atom": -0.124, "structure_is_from": "the Materials Project"}, {"formula": "Pd", "share_of_atoms": 0.333}], "energy_above_that_mixture_meV_per_atom": 67}, "notes_on_the_results": {"notes": ["Another structure of this formula, one from Alexandria in space group I4/mmm, lies 66 meV per atom below the crystal. That structure has a formation energy of −0.081 eV per atom and 13.8 Å³ per atom, and is listed with 3 atoms in its primitive cell. On its own mesh of k-points, that structure's gap is zero in r²SCAN."]}, "run_times": {"relaxation_and_ground_state": ["The learned potential PET-MAD, first guess at the structure, which DFT may not use (6 atoms): 14 s on 4 vCPUs (AMD EPYC).", "r²SCAN single point, 13 runs: from 6 s (6 atoms, 448 k-points, light settings) to 47 s (12 atoms, 224 k-points, spin-polarised, light settings) on 4 vCPUs (Intel Xeon), summing to 4.2 min.", "r²SCAN relaxation (6 atoms, 567 k-points, 5 steps): 13 s on 4 vCPUs (Intel Xeon).", "r²SCAN relaxation (6 atoms, 1,440 k-points, 5 steps): 14 s on 16 vCPUs (Intel Xeon).", "r²SCAN single point with band energies (6 atoms, 648 k-points, bands at 209 k-points): 18 s on 4 vCPUs (Intel Xeon).", "Together these used 23 vCPU-minutes."]}}